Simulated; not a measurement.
{"material": "P4/mmm TiAlN₂(001) [rock salt (100)] on Pa-3 CuS₂(100)", "family": "joints between two conductors", "design": {"substrate": "CuS2", "film": "TiAlN2", "fit": 1}, "method": "One abrupt interface between two stoichiometric slabs in vacuum, at 0 K, with the film strained to the substrate. Indices are on the axes of each space group's standard setting. Each crystal was relaxed beforehand in r²SCAN+rVV10 in VASP. The learned potential PET-MAD ranked its faces and endings, and with D3 chose the arrangement, and but for magnetic metals and some other magnets set the film's thinning and inner displacements and each slab's far face, which DFT holds as they are. r²SCAN+rVV10 in our DFT code (PAW, 480 eV, dipole correction) relaxed up to 6 Å on each side of the interface, and the same atoms of each slab alone, for up to three pairs of endings. The values are those of the pair with the highest work of separation less the cost of its two cuts, which is the potential's less what the bare slabs gain in DFT.", "check_against_measurements": {"summary": "The works were compared with published values for 30 pairs. The 6 pairs of solid elements, whose values rest on estimated surface energies, were 0.27 J/m² off (root mean square), but the 24 of a metal on a carbide, nitride or boride, mostly measured as liquid drops and then raised by 28% (the median by which the solid metals' calculated surface energies exceed their liquids' measured surface tensions), were 1.3 J/m² too high on average, and their differences hardly beat predicting none (1.15 against 1.26 J/m²). The work functions of 41 faces, nearly all of elements, were 0.31 eV off, and 0.11 eV too low on average. Works between other compounds, and the distance, are unchecked. About a fifth of the library was added after this comparison: most of its magnets, ordered alloys and semimetals, every crystal of over 24 atoms, and those with Pr, Nd or a noble gas.", "properties": {"work of separation": {"bar": "missed, with an error in a change of 1.18 J/m², against a bar of 0.45 and 1.44 for predicting no change", "least_change_taken_as_resolved": "1.45 J/m²"}, "contact potential": {"bar": "missed, with an error in a change of 0.41 eV, against a bar of 0.30 and 0.82 for predicting no change", "least_change_taken_as_resolved": "0.45 eV"}}}, "warnings": ["Under this face, TiAlN₂'s ordered cell has planes with unlike shares of Al and Ti, where a random alloy's are alike. So its bare levels and the values belong to this ordering and ending, and needn't be the alloy's.", "TiAlN₂ is a small ordered cell, which stands for a crystal whose mixed atoms are usually disordered.", "Nothing tests how far the two crystals would react in time, or whether this interface could be grown. Other faces, endings or oxygen contents can give very different values."], "caution": "Some of these results are doubtful; see the notes after them.", "substrate": {"formula": "CuS2", "space_group": "Pa-3", "lattice_lengths_A": [5.761, 5.761, 5.761], "face": "(100)", "cells_in_the_ending": 1, "outer_planes_before_relaxing": "S₂, Cu₂ at 0.6 Å, S₂ at 1.2 Å, S₂ at 2.9 Å", "on_the_relaxed_bare_face": "each element's outermost atom lies at a depth of 0.0 Å for S and 0.7 Å for Cu", "bare_work_function_eV": 5.3}, "film": {"formula": "TiAlN2", "space_group": "P4/mmm", "lattice_lengths_A": [2.923, 2.923, 4.207], "face": "(001)", "cells_in_the_ending": 1, "outer_planes_before_relaxing": "TiN, AlN at 2.1 Å", "on_the_relaxed_bare_face": "each element's outermost atom lies at a depth of 0.0 Å for N, 0.1 Å for Ti and 2.1 Å for Al", "note": "The lattice lengths are the unstrained crystal's, and the bare levels the strained film's.", "bare_work_function_eV": 1.6}, "fit": "4 cells of TiAlN₂(001) on 1 of CuS₂(100), with [010] along [010], in 33.2 Å² and 72 atoms; the film is strained by −1.5% and −1.5% in the plane and +1.5% along its normal", "values": {"work_of_separation_J_per_m2": 2.14, "shortest_distance_across_A": 2.44, "contact_potential_eV": -3.69}, "standard_errors": {}, "definitions": {"work_of_separation_J_per_m2": "The energy to part the interface into two relaxed slabs, with the film still strained.", "shortest_distance_across_A": "The shortest distance between an atom of the substrate and one of the film.", "contact_potential_eV": "The film's work function less the substrate's, on the bare faces that join."}, "search": ["the learned potential PET-MAD, with D3's dispersion, relaxed 32 placings of 2 pairs of endings, and has a work of separation of 2.17 J/m² for this one", "CuS₂ ends, before relaxing and in one cell of its face, in S₂, Cu₂ at 0.6 Å, S₂ at 1.2 Å, S₂ at 2.9 Å", "TiAlN₂ ends, before relaxing and in one cell of its face, in TiN, AlN at 2.1 Å", "TiAlN₂'s indices are on its ordered cell's axes, and its (001) is the (100) face of its parent rock salt"], "other_endings": ["in the same DFT with TiAlN₂ ending in AlN, TiN at 2.1 Å, which ranks 0.51 J/m² behind: contact potential −2.82 eV and work of separation 1.64 J/m², with a bare work function of 2.48 eV for TiAlN₂ and Al–S nearest across (its joined cell's furthest atom, of Al, moved 0.26 Å)"], "bonding": "shortest distance across 2.44 Å (Ti–S, the film's atom first); contacts within 1.17 times their covalent radii and 0.7 Å of both atoms' shortest: Ti–S 15.1 per nm² at 2.44–2.98 Å, Ti–Cu 6.0 per nm² at 3.28–3.31 Å", "structure": {"cell_A": [[5.761, 0.0, 0.0], [0.0, 5.761, 0.0], [0.0, 0.0, 36.0]], "symbols": "S S Cu Cu S S S S Cu Cu S S S S Cu Cu S S S S Cu Cu S S Al N Ti N Al N Ti N Al N Ti N Al N Ti N Al N Ti N Al N Ti N Al N Ti N Al N Ti N Al N Ti N Al N Ti N Al N Ti N Al N Ti N", "substrate_atoms": 24, "positions_from_the_learned_potential_A": [[3.49, 3.61, 6.51], [5.15, 0.73, 6.51], [5.65, 2.95, 7.3], [2.98, 0.07, 7.3], [2.28, 2.37, 7.58], [0.6, 5.25, 7.58], [3.48, 5.16, 9.48], [5.16, 2.27, 9.48], [0.02, 5.76, 9.99], [2.85, 2.88, 9.99], [2.29, 0.59, 10.61], [0.59, 3.47, 10.61], [3.46, 3.43, 12.39], [5.13, 0.6, 12.42], [0.02, 2.86, 12.77], [2.85, 5.71, 12.97], [2.24, 2.22, 13.51], [0.54, 5.1, 13.52], [3.37, 5.0, 15.32], [4.88, 1.95, 16.35], [5.61, 5.52, 15.7], [2.73, 2.77, 15.71], [2.1, 0.46, 16.41], [0.58, 3.41, 16.48], [3.61, 1.74, 29.4], [5.04, 0.3, 29.49], [5.05, 0.3, 27.31], [3.61, 1.74, 27.3], [3.61, 1.74, 25.2], [5.05, 0.3, 25.2], [5.04, 0.3, 23.09], [3.61, 1.74, 23.12], [3.62, 1.76, 20.97], [5.04, 0.3, 21.0], [5.05, 0.31, 18.89], [3.59, 1.75, 19.03], [0.73, 1.74, 29.4], [2.16, 0.3, 29.49], [2.17, 0.3, 27.31], [0.73, 1.74, 27.3], [0.73, 1.74, 25.2], [2.17, 0.3, 25.2], [2.17, 0.3, 23.08], [0.73, 1.74, 23.11], [0.72, 1.75, 20.97], [2.18, 0.29, 21.02], [2.17, 0.29, 18.84], [0.73, 1.73, 19.02], [3.61, 4.62, 29.4], [5.04, 3.18, 29.49], [5.05, 3.18, 27.31], [3.61, 4.62, 27.3], [3.61, 4.62, 25.2], [5.05, 3.18, 25.2], [5.05, 3.18, 23.09], [3.61, 4.62, 23.13], [3.62, 4.6, 20.93], [5.04, 3.18, 21.03], [5.07, 3.16, 18.59], [3.62, 4.6, 18.91], [0.73, 4.62, 29.4], [2.16, 3.18, 29.49], [2.17, 3.18, 27.31], [0.73, 4.62, 27.3], [0.73, 4.62, 25.2], [2.17, 3.18, 25.2], [2.17, 3.18, 23.09], [0.73, 4.62, 23.12], [0.72, 4.61, 20.98], [2.17, 3.19, 21.0], [2.14, 3.18, 18.86], [0.72, 4.64, 19.05]], "relaxed_positions_A": [[3.49, 3.61, 6.51], [5.15, 0.73, 6.51], [5.65, 2.95, 7.3], [2.98, 0.07, 7.3], [2.28, 2.37, 7.58], [0.6, 5.25, 7.58], [3.48, 5.16, 9.48], [5.16, 2.27, 9.48], [0.02, 5.76, 9.99], [2.85, 2.88, 9.99], [2.29, 0.59, 10.61], [0.59, 3.47, 10.61], [3.45, 3.41, 12.37], [5.15, 0.57, 12.38], [0.02, 2.85, 12.76], [2.86, 5.7, 12.93], [2.23, 2.2, 13.49], [0.55, 5.08, 13.51], [3.43, 4.96, 15.31], [4.92, 1.93, 16.36], [5.68, 5.55, 15.69], [2.78, 2.7, 15.68], [2.14, 0.44, 16.39], [0.64, 3.42, 16.5], [3.59, 1.77, 29.47], [5.03, 0.33, 29.56], [5.03, 0.33, 27.37], [3.59, 1.77, 27.37], [3.59, 1.77, 25.27], [5.03, 0.33, 25.27], [5.02, 0.33, 23.13], [3.59, 1.77, 23.17], [3.59, 1.79, 20.99], [5.02, 0.33, 21.04], [5.03, 0.36, 18.88], [3.57, 1.79, 19.05], [0.71, 1.77, 29.47], [2.15, 0.33, 29.56], [2.15, 0.33, 27.37], [0.71, 1.77, 27.37], [0.71, 1.77, 25.27], [2.15, 0.33, 25.27], [2.16, 0.32, 23.13], [0.71, 1.77, 23.16], [0.7, 1.78, 20.99], [2.16, 0.32, 21.05], [2.15, 0.32, 18.82], [0.71, 1.76, 19.04], [3.59, 4.65, 29.47], [5.03, 3.21, 29.56], [5.03, 3.21, 27.37], [3.59, 4.65, 27.37], [3.59, 4.65, 25.27], [5.03, 3.21, 25.27], [5.02, 3.21, 23.14], [3.59, 4.65, 23.18], [3.6, 4.63, 20.95], [5.02, 3.21, 21.06], [5.05, 3.19, 18.56], [3.6, 4.63, 18.93], [0.71, 4.65, 29.47], [2.15, 3.21, 29.56], [2.15, 3.21, 27.37], [0.71, 4.65, 27.37], [0.71, 4.65, 25.27], [2.15, 3.21, 25.27], [2.15, 3.21, 23.13], [0.71, 4.65, 23.17], [0.7, 4.64, 21.0], [2.15, 3.22, 21.03], [2.12, 3.21, 18.85], [0.7, 4.67, 19.07]], "largest_force_eV_per_A": 0.026}, "notes_on_the_results": {"warnings": ["The joined cell has rearranged, moving an atom of S in CuS₂ by 1.3 Å, and another search could end elsewhere."]}, "run_times": ["structure search with the learned potential PET-MAD and D3 (72 atoms): 171 s on 16 vCPUs (AMD EPYC).", "r²SCAN+rVV10 relaxation of a slab in our DFT code, 5 runs (24 to 72 atoms): 24 to 181 s each on 16 vCPUs (AMD EPYC, Intel Xeon).", "r²SCAN+rVV10 single point of a slab in our DFT code, 5 runs (24 to 72 atoms): 18 to 108 s each on 16 vCPUs (AMD EPYC, Intel Xeon)."]}